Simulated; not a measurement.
{"formula": "Ca4Ag3Au", "space_group": "Pmm2", "property": "Bader charges", "method": {"name": "r²SCAN, with Bader's analysis of the density", "program": "our DFT code", "known_error": "In our tests on over 100 crystals, our DFT code's and VASP's mean charges of an element differed by 0.01 e in the median, and by about 0.3 e at most, in perchlorates, where our DFT code's match a calculation with all the electrons."}, "notes": ["Sites are numbered by element in the order of the structure's list, and are given only where an element's atoms differ by 0.05 e or more.", "A Bader charge is not an oxidation state: in a salt it's usually smaller, and in an alloy it also counts how the atoms share the space.", "Our own script averages the atoms' charges, and gives any maximum of the density on a bond between two like atoms of a non-metal or metalloid to those atoms.", "Electrons between the atoms, as in an electride, count as an atom's unless the density has a maximum there.", "The values leave out spin–orbit coupling."], "values": {"mean_charges_e": {"Ca": 1.36, "Ag": -1.29, "Au": -1.6}, "charges_of_unlike_sites_e": {"Ag1": -1.32, "Ag2": -1.32, "Ag3": -1.21}, "mean_basin_volumes_Å3": {"Ca": 15.8, "Ag": 36.4, "Au": 38.2}}, "structure": {"cell": {"a": 4.062, "b": 4.627, "c": 11.209}, "sites": [["Ca", "1a", 0, 0, 0], ["Ca", "1b", 0, 0.5, 0.2754], ["Ca", "1c", 0.5, 0, 0.4979], ["Ca", "1d", 0.5, 0.5, 0.7862], ["Ag", "1a", 0, 0, 0.7137], ["Ag", "1b", 0, 0.5, 0.5666], ["Ag", "1c", 0.5, 0, 0.2149], ["Au", "1d", 0.5, 0.5, 0.0626]], "relaxed_in": "r²SCAN", "starting_structure": "a calculated one from the Open Quantum Materials Database"}, "ground_state": {"method": "r²SCAN", "program": "our DFT code", "energy_above_hull_meV_per_atom": 1, "magnetic_order": "none"}, "run_times": {"this_property": ["Our DFT code, r²SCAN single point with Bader charges (8 atoms, 432 k-points): 36 s on 4 vCPUs (AMD EPYC)."]}}